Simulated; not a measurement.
{"formula": "HfCo4Rh", "space_group": "F-43m", "property": "magnetocrystalline anisotropy and orbital moments", "method": {"name": "r²SCAN with spin–orbit coupling, by second variation with a local stand-in for r²SCAN's exchange–correlation kernel in the spins' response", "program": "dft", "known_error": "We haven't tested its orbital moments against measurements."}, "notes": ["Orbital moments are means over a site's atoms, within atomic spheres, in second variation, and positive where parallel to the atom's spin.", "The finest k-mesh has 512 points, with 54 empty bands and a smearing of 0.1 eV.", "The remaining notes are on the crystal's structure and ground state.", "r²SCAN puts the magnetic metals Cr, Fe and Co too low in energy beside many of their compounds, so one that has been made can seem unstable, most of all where that element is among its competing phases.", "The magnetic orders were compared without spin–orbit coupling, which is strong on Rh, and can change which is lowest.", "r²SCAN can give a metal moments that are too large, or that the real one lacks, and can choose the wrong order."], "structure": {"cell": {"a": 6.742}, "sites": [["Hf", "4a", 0, 0, 0], ["Co", "16e", 0.6253, 0.6253, 0.6253], ["Rh", "4c", 0.25, 0.25, 0.25]], "relaxed_in": "r²SCAN", "starting_structure": "a calculated one from the Alexandria database"}, "values": {"anisotropy_constant_MJ_per_m3": null, "spin_magnetisation_T": 1.09, "orbital_moments_μB": {"spins along a": {"Hf": -0.021, "Co": 0.08, "Rh": 0.051}}}, "ground_state": {"method": "r²SCAN", "program": "dft", "energy_above_hull_meV_per_atom": 53, "magnetic_order": "ferromagnetic"}, "notes_on_the_results": {"notes": ["Spin–orbit coupling is added to the collinear state by second variation. In r²SCAN the spin moments within atomic spheres are Hf −0.30, Co 1.87, Rh 0.73 μB.", "The crystal and its order are cubic, so to second order in the coupling no direction is favoured. The fourth-order constant that is left isn't calculated. In a metal it is usually some hundredths of a MJ/m³, but can be much more where an atom has a large orbital moment."]}, "run_times": {"this_property": ["r²SCAN single point with force-theorem magnetic anisotropy (6 atoms, 8×8×8 k-mesh, spin-polarised): 67 s on 4 vCPUs (Intel Xeon)."]}}